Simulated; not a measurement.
{"formula": "PdS2", "space_group": "Pbca", "property": "Bader charges", "method": {"name": "r²SCAN+rVV10, with Bader's analysis of the density", "program": "our DFT code", "known_error": "In our tests on over 100 crystals, our DFT code's and VASP's mean charges of an element differed by 0.01 e in the median, and by about 0.3 e at most, in perchlorates, where our DFT code's match a calculation with all the electrons."}, "notes": ["A Bader charge is not an oxidation state: in a salt it's usually smaller, and in an alloy it also counts how the atoms share the space.", "Our own script averages the atoms' charges, and gives any maximum of the density on a bond between two like atoms of a non-metal or metalloid to those atoms."], "caution": "The crystal's structure or ground state is in some doubt; see the notes after the results.", "structure": {"cell": {"a": 5.479, "b": 5.562, "c": 7.512}, "sites": [["Pd", "4a", 0, 0, 0], ["S", "8c", 0.1049, 0.1104, 0.4175]], "relaxed_in": "r²SCAN+rVV10", "starting_structure": "a measured one from the Crystallography Open Database"}, "values": {"mean_charges_e": {"Pd": 0.4, "S": -0.2}, "mean_basin_volumes_Å3": {"Pd": 17.6, "S": 19.8}}, "ground_state": {"method": "r²SCAN+rVV10", "program": "our DFT code", "energy_above_hull_meV_per_atom": 0, "magnetic_order": "none"}, "notes_on_the_results": {"notes": ["The remaining notes are on the crystal's structure and ground state.", "Learned potentials relaxed some other structures of this formula and put them higher, and DFT didn't calculate them, so one may still be lower.", "In r²SCAN+rVV10, a gap as narrow as this crystal's is often half the real one, or less."]}, "run_times": {"this_property": ["Our DFT code, r²SCAN+rVV10 single point with Bader charges (12 atoms, 200 k-points): 30 s on 4 vCPUs (Intel Xeon)."]}}